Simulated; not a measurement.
{"formula": "C8H11ClN4S", "space_group": "P-1", "property": "effective masses", "method": {"name": "r²SCAN+rVV10 without spin–orbit coupling or phonons, as the bare bands' conductivity masses, averaged over each edge's carriers at 300 K", "program": "The DFT code and BoltzTraP2 26.3.1", "known_error": "We have no test on crystals of molecules or on bands as narrow as its electrons', whose masses depend strongly on the functional, and whose real carriers often hop as small polarons."}, "notes": ["A carrier's mass is the harmonic mean over directions.", "The distance to the next band is the least at one k-point, among the states within 0.1 eV of the edge.", "Values are capped at 50 mₑ. A heavier mass is only rough, and the interpolation's noise can make it far too light.", "Coordinates of k are in the reciprocal axes of the conventional cell.", "The remaining notes are on the crystal's structure and ground state.", "In a crystal of molecules, the gap in r²SCAN+rVV10 was typically 35 to 45% narrower than by G₀W₀ in our tests."], "values": {"electron_mass_mₑ": 9.6, "electron_masses_by_direction_mₑ": {"at 12° from [1−1−1]": 5.3, "at 11° from [101]": 9.7, "at 12° from [110]": "over 50"}, "electron_density_of_states_mass_mₑ": 11, "effective_density_of_conduction_states_at_300_K_per_cm3": 8.9e+20, "conduction_bottom_at": "near k = (0.44, −0.31, 0.09)", "distance_to_the_next_conduction_band_eV": 0.01, "hole_mass_mₑ": 2.8, "hole_masses_by_direction_mₑ": {"at 10° from [1−1−1]": 1.8, "at 17° from the normal to the bc plane": 3.0, "at 6° from [01−1]": 5.2}, "hole_density_of_states_mass_mₑ": 2.6, "effective_density_of_valence_states_at_300_K_per_cm3": 1.1e+20, "valence_top_at": "Γ", "distance_to_the_next_valence_band_eV": 0.3}, "structure": {"cell": {"a": 7.35, "b": 8.519, "c": 9.609, "alpha": 111.3, "beta": 92.18, "gamma": 114.67}, "sites": [["C", "2i", 0.1098, 0.295, 0.4788], ["C", "2i", 0.225, 0.7561, 0.8895], ["C", "2i", 0.2332, 0.7473, 0.033], ["C", "2i", 0.2619, 0.6325, 0.6454], ["C", "2i", 0.2648, 0.9102, 0.1556], ["C", "2i", 0.263, 0.2168, 0.8002], ["C", "2i", 0.2652, 0.0587, 0.006], ["C", "2i", 0.3216, 0.5342, 0.3889], ["H", "2i", 0.0049, 0.222, 0.3666], ["H", "2i", 0.0254, 0.2834, 0.568], ["H", "2i", 0.114, 0.0971, 0.7345], ["H", "2i", 0.2105, 0.2293, 0.4748], ["H", "2i", 0.2022, 0.4953, 0.2936], ["H", "2i", 0.221, 0.6219, 0.0445], ["H", "2i", 0.2751, 0.3449, 0.7915], ["H", "2i", 0.3498, 0.7757, 0.6525], ["H", "2i", 0.3859, 0.1862, 0.7592], ["H", "2i", 0.4026, 0.4503, 0.3468], ["H", "2i", 0.4284, 0.6849, 0.4319], ["N", "2i", 0.1987, 0.6015, 0.7629], ["N", "2i", 0.2302, 0.4941, 0.5109], ["N", "2i", 0.241, 0.915, 0.8779], ["N", "2i", 0.2793, 0.0667, 0.1487], ["S", "2i", 0.2864, 0.2689, 0.0006], ["Cl", "2i", 0.2954, 0.9187, 0.3406]], "relaxed_in": "r²SCAN+rVV10", "starting_structure": "a measured one from the Crystallography Open Database"}, "ground_state": {"method": "r²SCAN+rVV10", "program": "dft", "energy_above_hull_meV_per_atom": 242, "magnetic_order": "none"}, "notes_on_the_results": {"notes": ["Electrons, whose edge lies at a point near k = (0.44, −0.31, 0.09): 5.28 mₑ at 12° from [1−1−1], 9.67 at 11° from [101] and 55 at 12° from [110], with a harmonic mean of 9.65. Their density-of-states mass, with all bands and valleys, is 10.8 mₑ. At the edge's own wavevector, the next band lies 0.19 eV higher. Among the states within 0.1 eV of the edge, that vertical distance falls to about 0.01 eV."]}, "run_times": {"this_property": ["r²SCAN+rVV10 single point with band energies, 6 runs (50 atoms, 3×3×3 k-mesh): from 7 s (bands at 1 k-point) to 34 s (bands at 320 k-points) on 16 vCPUs (AMD EPYC), summing to 2.2 min.", "BoltzTraP2, band interpolation and Boltzmann transport (50 atoms, 6 bands, 371 irreducible k-points): 5 s on 4 vCPUs (Intel Xeon).", "Together these used 36 vCPU-minutes."]}}